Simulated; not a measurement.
{"series": "3.86 guests per nm² at the asymmetric 86° boundary (8 -9 1 5)/(4 -3 -1 -15) of Ru (hcp)", "what_changes": "the guest", "about": "These values are gathered from the members' own records, and the series may have further members that aren't given here. A pair of members is compared in the methods that have both. The methods disagree on it if two put it in opposite orders, each by more than any stated margin, and it's otherwise too close to tell if one is within that margin. Signs are counted likewise. A percentage is null where the mean size is within the margin. Agreement between methods doesn't show that they're right.", "quantities": [{"quantity": "the added specific resistance at 300 K, in fΩ m²", "methods_and_checks": ["Plane-wave DFT, of one flat boundary in a small repeat, which r²SCAN relaxed from learned potentials' proposals. Clean, it has about 0.81 fΩ m² in r²SCAN. A resistance is from the Landauer transmission, and leaves out the perfect crystals' ballistic one. We found no usable measurement of what a known amount of an impurity adds to a boundary's resistance. On elemental metals' clean boundaries this method missed its lab check, as in earlier studies, since real polycrystals resisted up to several times as much. These energies haven't been compared with measurements."], "members": [{"member": "C", "note": "The host has changed its form, which the added resistance includes. With the guests taken out again, r²SCAN relaxes it to 0.79 eV a repeat above the clean form, where it has 0.74 fΩ m² against the clean form's 0.814.", "r²SCAN": -0.019, "PBEsol": -0.02, "LAK": -0.019}, {"member": "O", "note": "The host has changed its form, which the added resistance includes. With the guests taken out again, r²SCAN relaxes it to 0.76 eV a repeat above the clean form, where it has 0.767 fΩ m² against the clean form's 0.814. Fewer than two of the independent searches ended on a form that r²SCAN puts within 0.03 J/m² of this one, so a lower one may well exist.", "r²SCAN": 0.089, "PBEsol": 0.08, "LAK": 0.098}], "agreement": {"margin": 0.01, "all methods": {"on_each_member's_sign": {"agree": 2, "disagree": 0}, "on_each_pair's_order": {"agree": 1, "disagree": 0}}, "PBEsol against r²SCAN": {"on_each_member's_sign": {"agree": 2, "disagree": 0}, "on_each_pair's_order": {"agree": 1, "disagree": 0}, "mean_difference": -0.005, "mean_absolute_difference_as_percent_of_the_mean_size": 9.3, "mean_absolute_difference_in_changes_between_members_as_percent_of_their_mean_size": 7.4}, "LAK against r²SCAN": {"on_each_member's_sign": {"agree": 2, "disagree": 0}, "on_each_pair's_order": {"agree": 1, "disagree": 0}, "mean_difference": 0.0045, "mean_absolute_difference_as_percent_of_the_mean_size": 8.3, "mean_absolute_difference_in_changes_between_members_as_percent_of_their_mean_size": 8.3}}}, {"quantity": "the segregation energy from the bulk, in eV for each guest, which favours the boundary if negative", "methods_and_checks": ["Plane-wave DFT, of one flat boundary in a small repeat, which r²SCAN relaxed from learned potentials' proposals. Clean, it has about 0.81 fΩ m² in r²SCAN. A resistance is from the Landauer transmission, and leaves out the perfect crystals' ballistic one. We found no usable measurement of what a known amount of an impurity adds to a boundary's resistance. On elemental metals' clean boundaries this method missed its lab check, as in earlier studies, since real polycrystals resisted up to several times as much. These energies haven't been compared with measurements."], "members": [{"member": "C", "note": "The host has changed its form, which the added resistance includes. With the guests taken out again, r²SCAN relaxes it to 0.79 eV a repeat above the clean form, where it has 0.74 fΩ m² against the clean form's 0.814.", "r²SCAN": -1.62, "PBEsol": -1.66, "RPBE": -1.41}, {"member": "O", "note": "The host has changed its form, which the added resistance includes. With the guests taken out again, r²SCAN relaxes it to 0.76 eV a repeat above the clean form, where it has 0.767 fΩ m² against the clean form's 0.814. Fewer than two of the independent searches ended on a form that r²SCAN puts within 0.03 J/m² of this one, so a lower one may well exist.", "r²SCAN": -2.8, "PBEsol": -2.88, "RPBE": -2.65}], "agreement": {"margin": 0.1, "all methods": {"on_each_member's_sign": {"agree": 2, "disagree": 0}, "on_each_pair's_order": {"agree": 1, "disagree": 0}}, "PBEsol against r²SCAN": {"on_each_member's_sign": {"agree": 2, "disagree": 0}, "on_each_pair's_order": {"agree": 1, "disagree": 0}, "mean_difference": -0.06, "mean_absolute_difference_as_percent_of_the_mean_size": 2.7, "mean_absolute_difference_in_changes_between_members_as_percent_of_their_mean_size": 3.4}, "RPBE against r²SCAN": {"on_each_member's_sign": {"agree": 2, "disagree": 0}, "on_each_pair's_order": {"agree": 1, "disagree": 0}, "mean_difference": 0.18, "mean_absolute_difference_as_percent_of_the_mean_size": 8.1, "mean_absolute_difference_in_changes_between_members_as_percent_of_their_mean_size": 5.1}}}]}